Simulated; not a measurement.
{"material": "amorphous SiO₂/largely crystalline HfO₂ with an oxide layer of Eu", "family": "dipole layers between amorphous silica and largely crystalline hafnia", "design": {"dopant": "Eu", "codopant": null, "share": 50}, "added_cations_1e14_per_cm2": {"Eu": 7.26}, "method": "Learned potentials made this structure. NEP89 quenched the two films, and PET-MAD relaxed them, and then, with every mass set to 25 u, melted the middle of the stack at 5000 K, held it at 3200 K for 4.5 ps, cooled it to 1400 K in 9 ps and then to 100 K, and relaxed it. r²SCAN in VASP at 420 eV (PAW, Γ point, dipole correction) then relaxed it for up to 12 steps, towards 0.12 eV/Å. Atoms tagged 0 stayed where the potentials put them, and those tagged 2 moved as one body. A threshold shift is the vacuum step of a blank, which is the same stack with a layer of HfO₂, less this stack's. The learned potential is poor for open 4f shells, so it melted Y in place of Eu, and only the DFT relaxation tells the two apart. There Eu is trivalent, with its 4f electrons held in the core, so their levels are left out of the gap. Our DFT code has no PAW file of Eu, Gd or Yb with 4f in the core, so VASP calculated these cells. The undoped ones are our DFT code's.", "check_against_measurements": "This method missed its check: for six elements, differences between mean shifts were 0.32 V off, where 0.25 was allowed and predicting no change gives 0.44. That supports a large change's direction, and not its size. The other quantities are unchecked. No measured shift was compared for Eu.", "limits": "There is no silicon channel, gate metal or fixed charge, and the layer was put at the interface by hand. The potentials have no explicit long-range electrostatics. PET-MAD's energies favour large dipoles more than r²SCAN's do, so it probably exaggerates differences between layers. The slab's free faces can set its gap. The melt's height is fixed by an assumed volume for each oxide, which the added thickness mostly repeats.", "note": "This is one small glass. Its step scatters from glass to glass by 0.6 to 1.2 V, depending on the layer, so only the mean of many is a prediction. A state's shares are of its weight inside VASP's PAW spheres, and another division would give other shares.", "zero_of_the_shifts": "The blank only adds HfO₂ to HfO₂, which should shift nothing, yet its vacuum step lies 0.26 ± 0.05 V from that of the stack with no layer, for an unknown cause. So the zero of these shifts is unsure by about that much, and those from the blank were mostly more negative than the measured ones.", "threshold_shift_of_all_cells_V": {"mean": -0.406, "standard_error": 0.071, "cells": 128, "mean_from_the_stack_with_no_layer": -0.141}, "r2SCAN": {"vacuum_step_hafnia_less_silica_eV": -1.663, "slab_gap_eV": 4.131, "highest_filled_state_shares": {"Si": 0.0, "O": 0.9, "Hf": 0.01, "Eu": 0.08}, "lowest_empty_state_shares": {"Si": 0.02, "O": 0.18, "Hf": 0.21, "Eu": 0.59}, "threshold_shift_V": -0.479, "largest_force_left_eV_per_angstrom": 0.118, "dopants": {"Eu": {"effective_coordination_number": 4.84, "oxygen_bond_angstrom": 2.291, "share_of_its_oxygens_on_Si": 0.63, "share_of_its_oxygens_on_Hf": 0.37}}, "Si_O_Si_bridges": 42, "oxygens_on_one_Si": 13, "O_O_bonds": 0}, "structure_from_the_learned_potentials": {"cell_angstrom": [10.5, 10.5, 29.0], "elements": "Si Si O O O Si O Si Si O O Si O O Si O O O O O O Si O O Si Si Si Si O O O Si O O O O Si O Si O O O O O Si O O O Si O O Si O Si O O Si O O O Si O Si O O O O O Si O Si O Hf O Hf O O O O O O O O O Hf Hf Hf Hf O O O O O O O Hf Hf Hf O O O O O Hf Hf O O O O Hf O Hf O O O Hf O Hf Hf O Hf O O Hf O O O O Hf Hf Hf O Hf O O O O O Hf O Hf O O O Eu Eu O O O O O Eu Eu O O Eu O Eu O Eu O Eu O O", "tags": "11010011101110000100101101000010011000100000001101111100010111110011101111111111112121212122211211222122222122221212212212121221212111212111122211111111111111111111", "positions_angstrom": [[0.687, 2.64, 12.712], [5.767, 7.588, 9.665], [6.332, 1.3, 5.182], [1.343, 3.412, 11.464], [5.314, 8.679, 8.389], [4.929, 1.329, 6.035], [5.845, 0.478, 11.691], [8.378, 4.453, 10.44], [10.081, 10.374, 12.783], [9.841, 3.925, 6.909], [4.472, 6.401, 10.076], [7.196, 8.91, 15.591], [9.974, 4.868, 10.453], [1.359, 10.039, 5.428], [8.41, 9.022, 7.376], [3.289, 8.158, 5.609], [5.456, 6.79, 6.405], [8.102, 3.111, 11.344], [3.045, 9.826, 7.621], [9.927, 9.384, 6.947], [4.693, 8.524, 11.064], [8.284, 3.799, 7.37], [3.366, 10.349, 12.37], [9.94, 6.708, 13.518], [10.483, 0.13, 6.074], [0.183, 7.459, 12.257], [7.74, 1.018, 5.956], [6.879, 6.454, 7.1], [4.402, 2.863, 6.116], [0.426, 1.409, 6.944], [0.464, 8.971, 12.891], [3.821, 6.833, 6.388], [3.861, 0.31, 5.345], [7.346, 1.842, 13.472], [9.745, 3.183, 13.298], [8.003, 7.577, 6.771], [0.567, 2.962, 7.335], [3.082, 6.84, 7.866], [3.666, 10.196, 13.989], [7.867, 2.301, 6.943], [8.279, 9.181, 8.968], [9.19, 0.723, 5.202], [6.716, 6.516, 8.719], [3.444, 5.372, 5.761], [4.472, 10.071, 8.395], [1.948, 3.514, 6.761], [2.645, 0.499, 14.898], [4.077, 0.186, 9.819], [2.856, 9.693, 5.991], [1.576, 2.95, 14.026], [7.581, 4.438, 13.806], [3.37, 5.745, 9.021], [6.988, 8.108, 10.769], [8.143, 3.215, 12.944], [8.104, 3.951, 8.962], [0.556, 2.949, 8.953], [3.469, 4.04, 6.711], [5.817, 8.41, 16.412], [7.447, 10.14, 6.738], [4.052, 5.669, 14.15], [5.79, 1.375, 13.046], [5.163, 0.357, 14.182], [0.854, 4.102, 10.089], [0.425, 1.119, 12.188], [3.98, 4.497, 8.216], [5.157, 0.792, 7.569], [2.014, 5.193, 9.709], [8.872, 10.002, 11.67], [4.519, 10.135, 11.25], [7.414, 4.981, 6.675], [8.456, 8.807, 10.568], [9.584, 7.678, 11.038], [7.429, 6.045, 19.74], [7.351, 0.003, 15.641], [7.398, 0.965, 19.661], [3.722, 7.559, 18.024], [9.395, 10.353, 19.511], [7.454, 4.678, 18.125], [9.157, 7.61, 20.164], [9.453, 3.201, 16.24], [5.61, 5.107, 19.847], [2.141, 5.157, 19.808], [2.155, 9.383, 23.81], [5.453, 7.681, 20.132], [2.153, 2.699, 22.284], [2.25, 3.667, 18.374], [5.652, 7.948, 22.29], [8.922, 8.669, 18.397], [3.903, 6.544, 21.804], [5.736, 2.408, 20.041], [9.154, 9.379, 23.814], [7.402, 9.066, 21.997], [2.152, 1.323, 23.757], [1.05, 9.887, 16.911], [3.951, 4.918, 17.958], [3.905, 0.033, 23.382], [2.148, 8.939, 18.396], [9.195, 3.612, 18.307], [2.153, 6.573, 23.759], [0.403, 9.066, 21.994], [0.406, 6.545, 21.803], [7.492, 2.179, 18.054], [0.403, 3.816, 21.991], [5.653, 2.7, 22.284], [7.404, 0.032, 23.383], [2.151, 4.131, 23.811], [7.401, 6.546, 21.804], [3.872, 2.363, 18.24], [3.902, 1.295, 21.8], [7.404, 5.283, 23.383], [0.406, 1.294, 21.799], [9.153, 2.698, 22.284], [9.26, 5.083, 19.84], [5.654, 4.127, 23.813], [7.318, 9.959, 18.269], [3.903, 5.283, 23.385], [7.404, 1.294, 21.8], [5.601, 8.883, 18.479], [0.404, 5.282, 23.382], [9.154, 6.57, 23.757], [0.415, 1.137, 19.765], [3.904, 3.817, 21.996], [2.144, 7.689, 20.112], [9.153, 7.948, 22.288], [0.577, 2.199, 18.084], [3.906, 9.069, 21.993], [9.153, 1.318, 23.753], [3.904, 10.05, 18.159], [2.154, 7.949, 22.287], [3.915, 0.995, 19.68], [0.404, 0.033, 23.38], [7.307, 7.443, 18.384], [3.898, 6.256, 19.649], [2.147, 3.52, 16.315], [5.653, 9.377, 23.818], [5.604, 3.224, 16.221], [9.154, 4.129, 23.811], [2.151, 2.45, 20.16], [5.614, 3.628, 18.277], [7.122, 8.12, 14.184], [0.413, 6.298, 19.644], [5.654, 1.317, 23.751], [7.404, 3.817, 21.994], [5.65, 6.568, 23.759], [7.461, 2.075, 15.824], [0.214, 8.524, 15.346], [9.17, 2.403, 20.079], [3.64, 8.552, 14.168], [1.598, 6.807, 15.661], [0.394, 4.889, 17.892], [0.33, 7.754, 18.191], [0.556, 4.796, 15.576], [3.935, 3.51, 14.751], [4.891, 2.686, 13.042], [8.707, 8.404, 16.296], [3.878, 7.089, 15.802], [2.012, 10.398, 19.762], [3.62, 7.026, 12.397], [9.986, 0.161, 14.396], [7.786, 6.463, 13.023], [5.63, 10.402, 19.972], [0.957, 1.425, 15.851], [1.611, 6.863, 11.923], [7.513, 5.578, 11.128]]}, "structure_after_r2SCAN": {"cell_angstrom": [10.5, 10.5, 29.0], "elements": "Si Si O O O Si O Si Si O O Si O O Si O O O O O O Si O O Si Si Si Si O O O Si O O O O Si O Si O O O O O Si O O O Si O O Si O Si O O Si O O O Si O Si O O O O O Si O Si O Hf O Hf O O O O O O O O O Hf Hf Hf Hf O O O O O O O Hf Hf Hf O O O O O Hf Hf O O O O Hf O Hf O O O Hf O Hf Hf O Hf O O Hf O O O O Hf Hf Hf O Hf O O O O O Hf O Hf O O O Eu Eu O O O O O Eu Eu O O Eu O Eu O Eu O Eu O O", "tags": "11010011101110000100101101000010011000100000001101111100010111110011101111111111112121212122211211222122222122221212212212121221212111212111122211111111111111111111", "positions_angstrom": [[0.671, 2.456, 12.656], [5.73, 7.564, 9.653], [6.332, 1.3, 5.182], [1.331, 3.3, 11.454], [5.314, 8.679, 8.389], [4.929, 1.329, 6.035], [5.806, 0.27, 11.681], [8.36, 4.372, 10.462], [10.019, 10.22, 12.734], [9.841, 3.925, 6.909], [4.472, 6.328, 10.048], [6.977, 8.715, 15.592], [9.956, 4.793, 10.523], [1.359, 10.039, 5.428], [8.41, 9.022, 7.376], [3.289, 8.158, 5.609], [5.456, 6.79, 6.405], [8.089, 2.997, 11.322], [3.045, 9.826, 7.621], [9.927, 9.384, 6.947], [4.613, 8.431, 10.984], [8.284, 3.799, 7.37], [3.288, 10.236, 12.34], [9.769, 6.582, 13.467], [10.483, 0.13, 6.074], [0.053, 7.302, 12.198], [7.74, 1.018, 5.956], [6.879, 6.454, 7.1], [4.402, 2.863, 6.116], [0.426, 1.409, 6.944], [0.374, 8.803, 12.85], [3.821, 6.833, 6.388], [3.861, 0.31, 5.345], [7.343, 1.583, 13.383], [9.734, 2.995, 13.276], [8.003, 7.577, 6.771], [0.567, 2.962, 7.335], [3.082, 6.84, 7.866], [3.576, 10.012, 13.953], [7.867, 2.301, 6.943], [8.279, 9.181, 8.968], [9.19, 0.723, 5.202], [6.716, 6.516, 8.719], [3.444, 5.372, 5.761], [4.472, 10.071, 8.395], [1.948, 3.514, 6.761], [2.506, 0.198, 14.898], [4.042, 0.17, 9.816], [2.856, 9.693, 5.991], [1.557, 2.704, 13.975], [7.546, 4.133, 13.88], [3.346, 5.725, 9.01], [6.934, 8.052, 10.75], [8.127, 2.979, 12.923], [8.104, 3.951, 8.962], [0.556, 2.949, 8.953], [3.469, 4.04, 6.711], [5.605, 8.226, 16.42], [7.447, 10.14, 6.738], [3.98, 5.447, 14.072], [5.761, 1.191, 13.003], [5.041, 0.258, 14.171], [0.845, 4.064, 10.112], [0.396, 0.944, 12.129], [3.98, 4.497, 8.216], [5.157, 0.792, 7.569], [2.003, 5.159, 9.722], [8.804, 9.887, 11.654], [4.436, 10.025, 11.218], [7.414, 4.981, 6.675], [8.403, 8.718, 10.537], [9.542, 7.583, 10.935], [7.168, 5.719, 19.696], [7.213, -0.21, 15.652], [7.148, 0.638, 19.619], [3.507, 7.244, 18.028], [9.155, 10.023, 19.456], [7.198, 4.35, 18.118], [8.884, 7.264, 20.122], [9.244, 2.978, 16.256], [5.357, 4.776, 19.828], [1.881, 4.832, 19.803], [1.885, 9.004, 23.76], [5.212, 7.329, 20.112], [1.883, 2.32, 22.234], [1.994, 3.359, 18.379], [5.382, 7.568, 22.24], [8.661, 8.34, 18.375], [3.633, 6.165, 21.754], [5.473, 2.06, 20.011], [8.884, 9.0, 23.764], [7.132, 8.687, 21.947], [1.882, 0.944, 23.707], [0.843, 9.616, 16.932], [3.689, 4.584, 17.988], [3.635, -0.346, 23.332], [1.904, 8.604, 18.38], [8.957, 3.304, 18.321], [1.883, 6.194, 23.709], [0.133, 8.687, 21.944], [0.136, 6.166, 21.753], [7.271, 1.87, 18.047], [0.133, 3.437, 21.941], [5.383, 2.32, 22.234], [7.134, -0.347, 23.333], [1.881, 3.752, 23.761], [7.131, 6.167, 21.754], [3.609, 2.039, 18.221], [3.632, 0.916, 21.75], [7.134, 4.904, 23.333], [0.136, 0.915, 21.748], [8.883, 2.319, 22.234], [9.004, 4.757, 19.815], [5.384, 3.748, 23.763], [7.071, 9.627, 18.27], [3.633, 4.904, 23.335], [7.134, 0.915, 21.75], [5.351, 8.57, 18.486], [0.134, 4.903, 23.332], [8.884, 6.19, 23.707], [0.158, 0.798, 19.728], [3.634, 3.438, 21.946], [1.879, 7.347, 20.073], [8.883, 7.569, 22.238], [0.303, 1.929, 18.095], [3.636, 8.69, 21.943], [8.883, 0.939, 23.703], [3.644, 9.719, 18.151], [1.884, 7.57, 22.237], [3.646, 0.657, 19.638], [0.134, -0.346, 23.33], [7.045, 7.116, 18.341], [3.642, 5.922, 19.624], [1.913, 3.256, 16.328], [5.383, 8.998, 23.768], [5.363, 3.004, 16.252], [8.884, 3.75, 23.761], [1.89, 2.101, 20.128], [5.348, 3.314, 18.293], [6.835, 7.978, 14.162], [0.156, 5.973, 19.6], [5.384, 0.938, 23.701], [7.134, 3.438, 21.944], [5.38, 6.189, 23.709], [7.261, 1.917, 15.768], [0.01, 8.293, 15.295], [8.917, 2.057, 20.062], [3.588, 8.369, 14.08], [1.444, 6.587, 15.638], [0.156, 4.609, 17.905], [0.068, 7.453, 18.165], [0.331, 4.549, 15.531], [3.777, 3.276, 14.68], [4.934, 2.547, 12.984], [8.459, 8.122, 16.272], [3.732, 6.875, 15.751], [1.745, 10.062, 19.724], [3.538, 6.832, 12.311], [9.867, -0.002, 14.337], [7.576, 6.228, 13.137], [5.369, 10.08, 19.931], [0.78, 1.173, 15.846], [1.47, 6.651, 11.917], [7.454, 5.469, 11.148]]}, "run_times": ["melt and quench of 2 cells with the learned potential PET-MAD, 64 runs (164 atoms): 2,331 to 5,099 s each on 4 vCPUs (AMD EPYC, Intel Xeon).", "r²SCAN relaxation in VASP, 128 runs (164 atoms): 930 to 4,250 s each on 16 vCPUs (AMD EPYC, Intel Xeon).", "HSE06 single point in VASP, 4 runs (164 atoms): 1,273 to 1,551 s each on 16 vCPUs (AMD EPYC)."]}